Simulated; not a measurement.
{"formula": "Ti3TaCo4", "space_group": "R-3m", "property": "plasma frequency and Fermi velocity", "method": {"name": "r²SCAN", "program": "The DFT code and BoltzTraP2 26.3.1", "known_error": "In our tests on 28 metals, its plasma frequencies missed the measured ones by 13% in the median and were mostly too high, most of all in the magnets Fe and FeSn, at 1.7 and 2.6 times the measured."}, "notes": ["BoltzTraP2 interpolated the bands from 4336 irreducible k-points. The sums over the Fermi surface are at 300 K, without spin–orbit coupling. The plasma frequency is Drude's, unscreened. All electrons are taken to have one mean free path λ, which isn't calculated. Correlations that make electrons heavier are left out.", "These are the figures of the magnetic order that is given, and can change much with that order.", "The remaining notes are on the crystal's structure and ground state.", "r²SCAN puts the magnetic metals Cr, Fe and Co too low in energy beside many of their compounds, so one that has been made can seem unstable, most of all where that element is among its competing phases.", "r²SCAN can give a metal moments that are too large, or that the real one lacks, and can choose the wrong order."], "structure": {"cell": {"a": 4.255, "c": 20.848}, "sites": [["Ti", "3a", 0, 0, 0], ["Ti", "6c", 0, 0, 0.251], ["Ta", "3b", 0, 0, 0.5], ["Co", "6c", 0, 0, 0.1244], ["Co", "6c", 0, 0, 0.3744]], "relaxed_in": "r²SCAN", "starting_structure": "a calculated one from the Alexandria database"}, "values": {"plasma_frequency_eV": 3.87, "rms_fermi_velocity_1e5_m_per_s": 3.31, "resistivity_times_mean_free_path_1e-16_ohm_m2": 12.3, "lowest_plasma_frequency_eV": 3.82, "highest_plasma_frequency_eV": 3.9, "resistivity_times_mean_free_path_along_best_axis_1e-16_ohm_m2": 12.3, "resistivity_times_mean_free_path_along_worst_axis_1e-16_ohm_m2": 12.5, "spin_polarisation_of_current_percent": 37}, "ground_state": {"method": "r²SCAN", "program": "dft", "energy_above_hull_meV_per_atom": 13, "magnetic_order": "ferromagnetic"}, "notes_on_the_results": {"notes": ["The plasma frequency is 3.90 eV in the ab plane and 3.82 along c, with a root mean square of 3.87.", "The resistivity times λ is 12.3 × 10⁻¹⁶ Ω m² in the ab plane and 12.5 along c, with a harmonic mean of 12.3.", "The mean plasma frequency is 3.20 eV for the majority spin and 2.17 eV for the minority spin, which add in squares. In these sums the two spins have 0.62 and 0.09 states per eV and atom, with root-mean-square velocities of 2.94 and 5.16 × 10⁵ m/s. With one relaxation time, the current's spin polarisation is 37%, in favour of the majority spin."]}, "run_times": {"this_property": ["r²SCAN single point with band energies, 17 runs (8 atoms, 864 k-points, spin-polarised): from 11 s (bands at 98 k-points) to 25 s (bands at 619 k-points) on 16 vCPUs (AMD EPYC), summing to 6.0 min.", "BoltzTraP2, band interpolation and Boltzmann transport, 4 runs (8 atoms, 11 bands): from 8 s (98 irreducible k-points) to 22 s (1,513 irreducible k-points) on 4 vCPUs (AMD EPYC), summing to 49 s.", "BoltzTraP2, band interpolation and Boltzmann transport (8 atoms, 11 bands, 4,336 irreducible k-points): 70 s on 32 vCPUs (AMD EPYC).", "Together these used 2.3 vCPU-hours."]}}